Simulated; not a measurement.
{"formula": "LaAu4In5", "space_group": "C2/m", "property": "orbital make-up of the electronic states", "method": {"name": "r²SCAN, with Löwdin's projections of the states", "program": "our DFT code", "known_error": "In our tests on 61 crystals, our DFT code and VASP agreed within 0.05 eV on a centre and 1 point on a share nine times in ten, but another choice of orbitals often changes a share by 10 to 60% of itself, and typically moves a centre by 0.1 eV, or by 0.3 for an early metal's d and 0.7 for a metal's p."}, "notes": ["Our DFT code projects the states on free atoms' orbitals, made orthogonal by Löwdin's method, and our own script averages over energy, so counts and shares are approximate.", "A shell's centre is the mean energy of the middle 80% of its filled states, over all its element's atoms, and its marks are the means around their 10% and 90% points. Its count includes its share of the bonds, so a formally empty shell has one too.", "Energies are from the Fermi level, and states are counted down to −12 eV, or −17 for La 5d, In 5s and In 5p. A shell may have gaps between its marks, so its centre is a mean and needn't be a level. Weight in a distant band can pull a mark far out, and the centre too.", "Densities of states are of both spins, and are converged to about 5%, except beside narrow peaks and in dips. Those at the Fermi level are averaged over about 0.1 eV, so beside a steep edge they take in its tail.", "The rest of the states lies in shells that aren't named, such as most elements' outer s, or in no orbital, as between the atoms. Most metals' empty p shells aren't projected on, so their neighbours' counts and shares take in part of that weight.", "The d shell of La is wide enough to take in part of the neighbours' states, so its weight in the filled states and at the Fermi level can be too high.", "The f shell of La is empty in the free atom, so its count is mixed in from other states, and its weight in the filled states and at the Fermi level depends much on the projection.", "These states are calculated without spin–orbit coupling, which would split Au 5d and In 5p."], "structure": {"cell": {"a": 15.182, "b": 4.621, "c": 7.254, "beta": 103.18}, "sites": [["La", "2a", 0, 0, 0], ["Au", "4i", 0.2008, 0, 0.2438], ["Au", "4i", 0.461, 0, 0.2834], ["In", "2c", 0, 0, 0.5], ["In", "4i", 0.3166, 0, 0.9895], ["In", "4i", 0.3437, 0, 0.5663]], "relaxed_in": "r²SCAN", "starting_structure": "a calculated one from the Alexandria database"}, "values": {"filled_shells": {"La 5d": {"electrons_per_atom": 2.0, "centre_eV": -2.62, "lower_mark_eV": -6.2, "upper_mark_eV": -0.3}, "La 4f": {"electrons_per_atom": 0.2, "centre_eV": -2.03, "lower_mark_eV": -5.1, "upper_mark_eV": -0.2}, "Au 5d": {"electrons_per_atom": 9.6, "centre_eV": -4.93, "lower_mark_eV": -5.9, "upper_mark_eV": -4.0}, "In 5s": {"electrons_per_atom": 1.3, "centre_eV": -5.42, "lower_mark_eV": -8.4, "upper_mark_eV": -1.3}, "In 5p": {"electrons_per_atom": 2.0, "centre_eV": -3.15, "lower_mark_eV": -7.0, "upper_mark_eV": -0.4}}, "states_at_the_fermi_level_per_eV_per_atom": 0.44, "mean_states_per_eV_per_atom_in_ranges_from_the_fermi_level": {"−1.5 to 0 eV": 0.43, "−0.3 to 0 eV": 0.51, "0 to 0.3 eV": 0.4, "0 to 1.5 eV": 0.38}, "shares_at_the_fermi_level_percent": {"In 5p": 55, "La 5d": 15, "In 5s": 10, "Au 5d": 7, "La 4f": 3, "the rest": 11}, "states_at_the_fermi_level_per_eV_per_atom_of_its_element": {"La 5d": 0.64, "La 4f": 0.12, "Au 5d": 0.078, "In 5s": 0.086, "In 5p": 0.48}}, "ground_state": {"method": "r²SCAN", "program": "our DFT code", "energy_above_hull_meV_per_atom": 75, "magnetic_order": "none"}, "notes_on_the_results": {"notes": ["Within 1.5 eV of the Fermi level the density of states, per eV and atom and averaged over about 0.1 eV, is highest (0.55) at −0.25 eV. Within 1.5 eV of the Fermi level it is lowest (0.31) at −1.35 eV."]}, "run_times": {"this_property": ["Our DFT code, r²SCAN single point with density of states (10 atoms, 320 k-points, 2,250-point k-mesh for the density of states): 57 s on 16 vCPUs (AMD EPYC)."]}}